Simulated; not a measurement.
{"formula": "LaY4Al", "space_group": "P4/mmm", "property": "altermagnetism and spin splitting", "method": {"name": "r²SCAN", "program": "dft", "known_error": "Its classing of a given order agreed with a second analysis for all 137 antiferromagnets in our tests, so it is as sure as the calculated order and structure."}, "notes": ["The remaining notes are on the crystal's structure and ground state.", "r²SCAN can give a metal moments that are too large, or that the real one lacks, and can choose the wrong order."], "structure": {"cell": {"a": 3.635, "c": 14.117}, "sites": [["La", "1a", 0, 0, 0], ["Y", "2g", 0, 0, 0.3709], ["Y", "2h", 0.5, 0.5, 0.1894], ["Al", "1d", 0.5, 0.5, 0.5]], "relaxed_in": "r²SCAN", "starting_structure": "a calculated one from the Alexandria database"}, "values": {"is_altermagnet": false, "largest_spin_moment_within_a_sphere_μB": 0.1}, "ground_state": {"method": "r²SCAN", "program": "dft", "energy_above_hull_meV_per_atom": 34, "magnetic_order": "antiferromagnetic"}, "notes_on_the_results": {"notes": ["In the calculated order, spins are opposed in 3/5 of the Y1–Y1 pairs at 3.64 Å and in 3/4 at 5.14 Å. An element's sites are numbered as they come in the structure. The real crystal's pattern can be another.", "It isn't an altermagnet, since a translation takes one spin's atoms to the other's, which makes the two spins' bands the same at every k-point. None of the orders that were searched is one."]}}